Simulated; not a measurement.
{"formula": "Ti5Sb", "space_group": "P-62m", "property": "Bader charges", "method": {"name": "r²SCAN, with Bader's analysis of the density", "program": "our DFT code", "known_error": "In our tests on over 100 crystals, our DFT code's and VASP's mean charges of an element differed by 0.01 e in the median, and by about 0.3 e at most, in perchlorates, where our DFT code's match a calculation with all the electrons."}, "notes": ["A Bader charge is not an oxidation state: in a salt it's usually smaller, and in an alloy it also counts how the atoms share the space.", "Our own script averages the atoms' charges, and gives any maximum of the density on a bond between two like atoms of a non-metal or metalloid to those atoms.", "Electrons between the atoms, as in an electride, count as an atom's unless the density has a maximum there.", "The values leave out spin–orbit coupling."], "caution": "The crystal's structure or ground state is in some doubt; see the notes after the results.", "values": {"mean_charges_e": {"Ti": 0.35, "Sb": -1.75}, "mean_basin_volumes_Å3": {"Ti": 15.7, "Sb": 27.8}}, "structure": {"cell": {"a": 5.07, "c": 4.773}, "sites": [["Ti", "2c", "1/3", "2/3", 0], ["Ti", "3g", 0.3192, 0, 0.5], ["Sb", "1a", 0, 0, 0]], "relaxed_in": "r²SCAN", "starting_structure": "a calculated one from the Open Quantum Materials Database"}, "ground_state": {"method": "r²SCAN", "program": "our DFT code", "energy_above_hull_meV_per_atom": 92, "magnetic_order": "ferrimagnetic"}, "notes_on_the_results": {"notes": ["The remaining notes are on the crystal's structure and ground state.", "Another structure of this formula, one from Alexandria in space group Cmmm, lies 65 meV per atom below the crystal.", "DFT often gives a metal weak moments that the real one lacks, so this one's may not be real."]}, "run_times": {"this_property": ["Our DFT code, r²SCAN single point with Bader charges (6 atoms, 1,100 k-points, spin-polarised): 94 s on 4 vCPUs (Intel Xeon)."]}}